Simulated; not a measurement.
{"formula": "CaRh2In", "space_group": "P4/mmm", "property": "orbital make-up of the electronic states", "method": {"name": "r²SCAN, with Löwdin's projections of the states", "program": "our DFT code", "known_error": "In our tests on 61 crystals, our DFT code and VASP agreed within 0.05 eV on a centre and 1 point on a share nine times in ten, but another choice of orbitals often changes a share by 10 to 60% of itself, and typically moves a centre by 0.1 eV, or by 0.3 for an early metal's d and 0.7 for a metal's p."}, "notes": ["Our DFT code projects the states on free atoms' orbitals, made orthogonal by Löwdin's method, and our own script averages over energy, so counts and shares are approximate.", "A shell's centre is the mean energy of the middle 80% of its filled states, over all its element's atoms, and its marks are the means around their 10% and 90% points. Its count includes its share of the bonds, so a formally empty shell has one too.", "Energies are from the Fermi level, and states are counted down to −12 eV, or −17 for In 5s and In 5p. A shell may have gaps between its marks, so its centre is a mean and needn't be a level. Weight in a distant band can pull a mark far out, and the centre too.", "Densities of states are of both spins, and are converged to about 5%, except beside narrow peaks and in dips. Those at the Fermi level are averaged over about 0.1 eV, so beside a steep edge they take in its tail.", "The rest of the states lies in shells that aren't named, such as most elements' outer s, or in no orbital, as between the atoms. Most metals' empty p shells aren't projected on, so their neighbours' counts and shares take in part of that weight.", "The empty d shell of Ca is projected on for the shares, and not for the counts.", "The d shell of Ca is wide enough to take in part of the neighbours' states, so its weight at the Fermi level can be too high.", "These states are calculated without spin–orbit coupling, which would split In 5p."], "values": {"filled_shells": {"Rh 4d": {"electrons_per_atom": 8.7, "centre_eV": -1.78, "lower_mark_eV": -3.1, "upper_mark_eV": -0.8}, "In 5s": {"electrons_per_atom": 1.1, "centre_eV": -6.07, "lower_mark_eV": -7.4, "upper_mark_eV": -3.0}, "In 5p": {"electrons_per_atom": 2.2, "centre_eV": -2.76, "lower_mark_eV": -5.0, "upper_mark_eV": -0.7}}, "states_at_the_fermi_level_per_eV_per_atom": 0.39, "mean_states_per_eV_per_atom_in_ranges_from_the_fermi_level": {"−1.5 to 0 eV": 1.4, "−0.3 to 0 eV": 0.45, "0 to 0.3 eV": 0.31, "0 to 1.5 eV": 0.34}, "shares_at_the_fermi_level_percent": {"Rh 4d": 67, "In 5p": 15, "Ca 3d": 6, "In 5s": 1, "the rest": 11}, "states_at_the_fermi_level_per_eV_per_atom_of_its_element": {"Ca 3d": 0.096, "Rh 4d": 0.52, "In 5s": 0.02, "In 5p": 0.23}}, "structure": {"cell": {"a": 4.598, "c": 3.313}, "sites": [["Ca", "1a", 0, 0, 0], ["Rh", "2e", 0, 0.5, 0.5], ["In", "1c", 0.5, 0.5, 0]], "relaxed_in": "r²SCAN", "starting_structure": "a calculated one from the Alexandria database"}, "ground_state": {"method": "r²SCAN", "program": "our DFT code", "energy_above_hull_meV_per_atom": 53, "magnetic_order": "none"}, "notes_on_the_results": {"notes": ["Within 1.5 eV of the Fermi level the density of states, per eV and atom and averaged over about 0.1 eV, is highest (2.69) at −1.40 eV. It stays above half of that from −2.08 to −0.78 eV, which reaches beyond those 1.5 eV. Within 1.5 eV of the Fermi level it is lowest (0.22) at +0.85 eV."]}, "run_times": {"this_property": ["Our DFT code, r²SCAN single point with density of states, 2 runs (4 atoms, 704 k-points, 3,920-point k-mesh for the density of states): 20 to 24 s each on 4 vCPUs (AMD EPYC).", "Of these, the runs added for the analysis of the shells (methods run: r²SCAN) used 80 vCPU-seconds.", "Of these, the runs added for the analysis of the Fermi level (methods run: r²SCAN) used 96 vCPU-seconds.", "A calculation may also rest on runs that weren't added for it."]}}